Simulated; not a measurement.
{"formula": "ZnSb", "space_group": "Pbca", "property": "relaxed structure and ground state", "method": {"name": "PBEsol", "program": "dft", "in_general": "The crystal is relaxed with density functional theory in a plane-wave PAW code, using PBEsol, a GGA functional, with spin. DFT starts from a learned potential's guess (PET-MAD or PET-OMat) where that lies near the starting structure, and from the starting structure too where the guess goes far. A few collinear magnetic orders are tried wherever a moment survives, and the relaxation keeps the starting symmetry unless such an order lowers it. All this is at 0 K, for perfectly ordered crystals, without zero-point energy, spin–orbit coupling, a Hubbard U or long-range dispersion forces."}, "values": {"volume_Å3_per_atom": 23.76, "density_g_per_cm3": 6.54, "formation_energy_eV_per_atom": 0.002, "band_gap_eV": 0.0, "magnetic_order": "none"}, "structure": {"cell": {"a": 6.152, "b": 7.67, "c": 8.058}, "sites": [["Zn", "8c", 0.04, 0.105, 0.1268], ["Sb", "8c", 0.143, 0.5844, 0.8899]], "relaxed_in": "PBEsol", "starting_structure": "a measured one from the Crystallography Open Database", "before_relaxation": {"space_group": "Pbca", "cell": {"a": 6.218, "b": 7.741, "c": 8.115}, "sites": [["Zn", "8c", 0.0461, 0.1115, 0.1327], ["Sb", "8c", 0.142, 0.5841, 0.8917]]}}, "measured": ["Measured at an unlisted temperature: a = 6.218 Å, b = 7.741 Å and c = 8.115 Å (Wyckoff, Crystal Structures, volume 1, 1963; COD 9008882). The relaxed volume is 2.7% smaller. In the measured cell, the relaxed fractional coordinates put every atom within 0.08 Å of its measured place. One Zn atom's nearest Zn in the measured crystal lies at 2.82 Å, and in the relaxed one those two lie 2.65 Å apart. Either the calculation or the measurement may be at fault, since published coordinates are often much less sure than the cell."], "notes_on_the_results": {"notes": ["Relaxed ZnSb: space group Pbca, 16 atoms in the primitive cell, 23.76 Å³ per atom, 6.54 g/cm³", "Neighbours: Zn has 4 Sb at 2.64 to 2.85 Å and 1 Zn at 2.65 Å. Sb has 4 Zn at 2.64 to 2.85 Å and 1 Sb at 2.81 Å.", "Formation energy: 0.002 eV per atom, from hcp Zn (space group P6_3/mmc) and rhombohedral Sb (space group R-3m).", "Magnetism: no moments survive from a start with parallel spins.", "Band gap (PBEsol): none, or under 0.05 eV, as the valence and conduction bands touch or nearly do. They are at most 0.02 eV apart, and the search goes no further. The density of states at the Fermi level, averaged over about 0.1 eV, is under 0.02 per eV per atom."]}, "run_times": {"this_calculation": ["PBEsol single point, 3 runs (16 atoms): from 11 s (120 k-points) to 23 s (128 k-points) on 4 vCPUs, summing to 52 s.", "PBEsol relaxation (16 atoms, 48 k-points, 8 steps): 71 s on 4 vCPUs (AMD EPYC).", "PBEsol single point with band energies, 2 runs (16 atoms, 72 k-points): 18 s (bands at 94 k-points) and 31 s (bands at 359 k-points) on 16 vCPUs.", "PBEsol single point with band energies, 2 runs (16 atoms, 72 k-points): 30 s (bands at 22 k-points) and 40 s (bands at 45 k-points) on 4 vCPUs (Intel Xeon).", "Together these used 26 vCPU-minutes."]}}